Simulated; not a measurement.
{"conductor": "NiAl (CsCl type)", "grain_boundary": "asymmetric 34.3° tilt boundary about [110], (-6 6 5)/(1 -1 -3)", "series": ["Asymmetric tilt boundaries about [110] in NiAl (CsCl type)", "The asymmetric 34.3° tilt boundary about [110], (-6 6 5)/(1 -1 -3) in cubic conductors"], "method_of_the_energies": "Plane-wave PAW DFT in our DFT code, at 0 K, without vibrations or spin–orbit coupling. The periodic cell has 350 atoms, and two boundaries about 26 Å apart, which an inversion makes alike. r²SCAN relaxed its atoms (to 0.015 eV/Å, on a coarser mesh, and without the program's test for saddles) and its third vector. The energies are single points on a mesh of 26 k-points in the whole zone, in a single layer along the normal, with a Gaussian smearing of 0.15 eV extrapolated to none, and with the search for lower electronic states on. Those in PBEsol and RPBE are on r²SCAN's structures, scaled evenly to each method's own bulk volume. The plane waves fade out smoothly around 480 eV in r²SCAN, 450 eV in PBEsol and 450 eV in RPBE. The boundary's energy is the excess over the perfect crystal, strained as each grain is, on the same k-points in the plane, so that much of their error cancels.", "method_of_the_resistance": "Landauer transmission at zero bias between two semi-infinite perfect crystals, from plane-wave PAW DFT in our DFT code, in r²SCAN, PBEsol and LAK (the meta-GGA of Lebeda, Aschebrock and Kümmel), all on one structure. The junction's potential comes from a slab of 385 atoms, with about 15 Å or more of each crystal, k-points that span 38 Å or more, a Gaussian smearing of 0.1 eV and no search for lower electronic states. Each crystal's potential comes from a bulk run of its own. The plane waves fade out smoothly around 480 eV in r²SCAN, 360 eV in PBEsol and 570 eV in LAK. The conductance per area, G, is averaged over the electrons' energies at 300 K, with the atoms at rest, and is summed over 74 inequivalent k-points in r²SCAN, on a fixed mesh of 24×6. With G₁ and G₂ the perfect crystals' ballistic conductances, the specific resistance is 1/G − (1/G₁ + 1/G₂)/2, a formula that takes the arriving electrons' directions to be randomised. 1 fΩ m² is 10⁻¹⁵ Ω m². The junction is one boundary of the periodic cell, cut midway to the next on each side, and not relaxed again. The program's second, refined self-consistent run was left out.", "structure_found_by": "Learned potentials only proposed the structures. 4 independent searches, and one more from their best, made 14,209 trials on the learned NEP89 and PET-MAD-XS, many with annealing, that varied the grains' slide and the boundary's number of atoms, and exchanged unlike atoms, at the crystal's own composition. The learned PET-MAD ranked the best, and another learned potential annealed the lowest again. r²SCAN relaxed 18 candidates, and this is the lowest that ended soundly, as the relaxation's mesh ranked them. No larger repeat was tried, and the search kept the boundary to a layer about 10 Å thick.", "tests": "These tests began from our usual meshes, which have a single layer of k-points along the normal. We tested one randomly drawn high-angle boundary in each of nine conductors, in r²SCAN. Grains about 1.7 times as thick changed the energy by at most 3%. Outside MoSi2, they changed the resistance by 4% in Cu and by under 2% in the rest. In six, 18 Å of each crystal in place of 11, and a finer sum over k-points, each changed the resistance by under 1%. MoSi2's changed by 7% with a longer slab and by 2% with a finer sum. Searches twice as long, from other seeds, changed the energy by at most 1.9% for eight boundaries in elemental metals and eight in compounds, but two of their resistances by 5 and 9%. For one boundary each in CoAl, RhAl, IrAl, NiSi and NiSi2, 22 Å of each crystal in place of 15 changed the resistance by at most 0.4%, though a crystal's potential had strayed by up to 0.5 eV. On 15 ordered grain boundaries in 11 conductors, 25 Å of each crystal in the slab changed the resistance by at most 0.5%. As a second code, SIESTA with TBtrans repeated 21 of our smaller general boundaries and faults in PBEsol, on the same structures and by the same formula. Of those, 9 had guests, and all were drawn at random. Our DFT code's whole resistance differed from SIESTA's by a median 0.9%, and by at most 19%.", "lab_check": "We found no usable measurement of the resistance of a boundary or fault in such a compound. On elemental metals' clean boundaries this method missed its lab check, as in earlier studies, since real polycrystals resisted up to several times as much. These energies haven't been compared with measurements.", "geometry": {"chosen": "As one of a series of tilts about [110], with unlike planes on the two sides.", "lower grain": {"plane": "(-6 6 5)", "along_x": "[-1 -1 0]"}, "upper grain": {"plane": "(1 -1 -3)", "along_x": "[-1 -1 0]"}, "disorientation_deg": 34.3, "that_smallest_equivalent_rotation's_axis_from_the_boundary's_normal_deg": 90, "within_Brandon's_limit_of": "Σ27, at 2.7° from it", "largest_strain_of_either_grain_in_the_plane_percent": 0.51, "r²SCAN_lattice_constants_A": [2.864, 2.864, 2.864]}, "doubts": ["Some of these results are doubtful; see the notes after them."], "energy_J_m2": {"r²SCAN": 1.17, "PBEsol": 1.07, "RPBE": 0.97}, "resistance": {"r²SCAN": {"specific_resistance_fOhm_m2": 0.876, "conductance_per_fOhm_m2": 0.5456, "perfect_crystal's_ballistic_conductance_per_fOhm_m2": {"lower grain": 1.07, "upper grain": 1.02}, "percent_of_channels_reflected": {"lower grain": 49.1, "upper grain": 46.5}, "percent_that_must_reflect_for_want_of_a_channel_at_the_same_wavevector_of_this_cell": {"lower grain": 11.0, "upper grain": 7.0}, "change_in_the_resistance_on_every_other_k_point_percent": -1.6}, "PBEsol": {"specific_resistance_fOhm_m2": 0.848, "conductance_per_fOhm_m2": 0.5554, "perfect_crystal's_ballistic_conductance_per_fOhm_m2": {"lower grain": 1.08, "upper grain": 1.02}, "percent_of_channels_reflected": {"lower grain": 48.4, "upper grain": 45.8}, "percent_that_must_reflect_for_want_of_a_channel_at_the_same_wavevector_of_this_cell": {"lower grain": 11.0, "upper grain": 7.0}, "change_in_the_resistance_on_every_other_k_point_percent": -1.9}, "LAK": {"specific_resistance_fOhm_m2": 0.916, "conductance_per_fOhm_m2": 0.5335, "perfect_crystal's_ballistic_conductance_per_fOhm_m2": {"lower grain": 1.07, "upper grain": 1.02}, "percent_of_channels_reflected": {"lower grain": 50.2, "upper grain": 47.5}, "percent_that_must_reflect_for_want_of_a_channel_at_the_same_wavevector_of_this_cell": {"lower grain": 11.0, "upper grain": 6.0}, "change_in_the_resistance_on_every_other_k_point_percent": -1.1}}, "its_range_across_methods_as_percent_of_their_mean": 7.8, "resistivity_that_one_such_boundary_across_a_line_every_10_nm_would_add_uOhm_cm": {"r²SCAN": 8.76, "PBEsol": 8.48, "LAK": 9.16}, "resistance_over_that_of_a_wall_that_scatters_every_electron_at_random": {"r²SCAN": 0.92, "PBEsol": 0.89, "LAK": 0.96}, "copper_by_the_same_methods": {"of": "the same boundary", "specific_resistance_fOhm_m2": {"r²SCAN": 0.179, "PBEsol": 0.178, "LAK": 0.183}, "this_one's_over_that": {"r²SCAN": 4.9, "PBEsol": 4.8, "LAK": 5.0}}, "another_form_of_this_boundary": {"about": "In r²SCAN, the highest form on which one of the searches ended, as the relaxation's mesh ranked them.", "energy_J_m2": 1.22, "specific_resistance_fOhm_m2": 0.896}, "the_boundary": {"about": "In r²SCAN, against the perfect crystal with as many atoms. An atom is disturbed if its dozen or so nearest neighbours lie, as a root mean square, over 0.25 Å from their places on either side, where one of the wrong element counts as missing.", "repeat's_area_A2": 81.2, "excess_volume_A3_per_A2": 0.38, "disturbed_atoms_per_nm2": 50.5, "thickness_of_their_layer_A": 8.1, "change_in_pairs_within_2.67_A_per_nm2": {"Al–Al": 1.2, "Al–Ni": -32.0, "Ni–Ni": 17.2}, "shortest_distances_A": {"Al–Al": {"here": 2.65, "in_the_bulk": 2.86}, "Al–Ni": {"here": 2.27, "in_the_bulk": 2.48}, "Ni–Ni": {"here": 2.4, "in_the_bulk": 2.86}}, "roomiest_hole's_distance_to_its_atoms_A": {"here": 2.09, "in_the_bulk": 1.6}}, "structure": {"repeat_in_the_plane_A": [[4.05, 0.0, 0.0], [2.025, 20.0461, 0.0]], "lower_crystal": {"fills_the_heights_below_A": -0.073, "vectors_A": [[-4.05, 0.0, 0.0], [-2.025, -20.0461, 0.0], [-2.025, -3.5122, 0.2904]], "atoms_A": [["Ni", 2.025, -1.242, -0.726], ["Al", 0.0, 0.0, 0.0]]}, "atoms_between_A": [["Al", 0.0, 0.0, 0.0], ["Ni", 2.026, 8.276, 0.168], ["Al", 4.05, 16.522, 0.255], ["Ni", 4.05, 4.771, 0.474], ["Al", 2.025, 13.009, 0.543], ["Ni", 2.025, 1.253, 0.738], ["Al", 4.05, 9.507, 0.879], ["Ni", 2.025, 17.77, 0.995], ["Al", 2.025, 6.006, 1.2], ["Ni", 4.05, 14.244, 1.269], ["Al", 4.05, 2.495, 1.475], ["Ni", 2.026, 10.737, 1.593], ["Al", 4.05, 19.022, 1.727], ["Ni", 4.051, 7.241, 1.93], ["Al", 2.025, 15.499, 1.988], ["Ni", 2.025, 3.736, 2.218], ["Al", 4.05, 11.984, 2.293], ["Ni", 4.05, 0.222, 2.47], ["Al", 2.026, 8.482, 2.634], ["Ni", 4.05, 16.751, 2.718], ["Al", 4.05, 4.976, 2.942], ["Ni", 2.025, 13.229, 3.005], ["Al", 2.025, 1.463, 3.205], ["Ni", 4.051, 9.728, 3.353], ["Al", 2.025, 17.991, 3.459], ["Ni", 2.026, 6.22, 3.68], ["Al", 4.05, 14.475, 3.725], ["Ni", 4.05, 2.703, 3.953], ["Al", 2.026, 10.965, 4.06], ["Ni", 4.05, 19.235, 4.195], ["Al", 4.05, 7.464, 4.399], ["Ni", 2.025, 15.719, 4.443], ["Al", 2.025, 3.953, 4.685], ["Ni", 4.051, 12.21, 4.741], ["Al", 4.051, 0.431, 4.934], ["Ni", 2.025, 8.71, 5.096], ["Al", 4.05, 16.957, 5.182], ["Ni", 4.05, 5.202, 5.41], ["Al", 2.026, 13.435, 5.47], ["Ni", 2.026, 1.676, 5.675], ["Al", 4.051, 9.939, 5.83], ["Ni", 2.026, 18.2, 5.927], ["Al", 2.026, 6.447, 6.161], ["Ni", 4.051, 14.664, 6.179], ["Al", 4.05, 2.93, 6.43], ["Ni", 2.026, 11.164, 6.534], ["Al", 4.051, 19.444, 6.666], ["Ni", 4.052, 7.687, 6.874], ["Al", 2.026, 15.917, 6.89], ["Ni", 2.026, 4.182, 7.145], ["Al", 4.051, 12.394, 7.179], ["Ni", 4.051, 0.644, 7.385], ["Al", 2.026, 8.917, 7.554], ["Ni", 4.051, 17.163, 7.638], ["Al", 4.051, 5.426, 7.882], ["Ni", 2.026, 13.619, 7.95], ["Al", 2.026, 1.906, 8.143], ["Ni", 4.051, 10.156, 8.366], ["Al", 2.026, 18.413, 8.423], ["Al", 4.051, 14.886, 8.61], ["Ni", 2.026, 6.685, 8.698], ["Ni", 4.051, 3.153, 8.931], ["Al", 2.026, 11.384, 9.05], ["Ni", 4.051, 19.668, 9.122], ["Ni", 2.026, 16.086, 9.308], ["Al", 4.051, 7.905, 9.394], ["Ni", 4.051, 12.637, 9.521], ["Al", 2.026, 4.409, 9.601], ["Al", 4.051, 0.868, 9.816], ["Ni", 2.026, 9.135, 9.927], ["Al", 4.052, 17.404, 10.083], ["Ni", 4.051, 5.639, 10.305], ["Al", 2.027, 13.771, 10.516], ["Ni", 2.026, 2.174, 10.637], ["Al", 4.052, 10.358, 10.953], ["Ni", 4.053, 15.114, 10.99], ["Ni", 2.027, 18.694, 11.024], ["Al", 2.027, 6.974, 11.269], ["Al", 4.051, 3.436, 11.493], ["Al", 4.052, 19.934, 11.604], ["Al", 2.028, 16.324, 11.659], ["Ni", 4.053, 12.862, 11.913], ["Ni", 2.026, 4.568, 11.983], ["Ni", 4.052, 1.11, 12.143], ["Ni", 2.027, 9.369, 12.33], ["Al", 2.028, 11.751, 12.401], ["Ni", 4.052, 17.714, 12.489], ["Ni", 4.052, 5.799, 12.708], ["Ni", 2.028, 14.203, 13.087], ["Al", 4.051, 8.139, 13.088], ["Al", 2.028, 2.225, 13.098], ["Al", 4.053, 15.452, 13.426], ["Ni", 4.053, 10.57, 13.477], ["Al", 2.028, 19.32, 13.687], ["Ni", 2.027, 16.916, 13.85], ["Al", 2.027, 6.103, 13.96], ["Al", 4.053, 12.889, 14.216], ["Ni", 4.053, 1.773, 14.504], ["Ni", 2.026, 8.497, 14.582], ["Al", 4.052, 4.221, 14.609], ["Al", 2.028, 10.889, 14.931], ["Al", 4.053, 17.675, 14.941], ["Ni", 2.028, 0.087, 15.189], ["Ni", 4.052, 6.673, 15.238], ["Ni", 2.028, 13.29, 15.541], ["Al", 2.028, 2.482, 15.732], ["Al", 4.052, 9.138, 15.748], ["Al", 2.028, 15.692, 15.775], ["Ni", 2.028, 18.255, 16.118], ["Ni", 2.027, 4.9, 16.152], ["Ni", 4.053, 11.555, 16.234], ["Al", 4.053, 0.612, 16.573], ["Al", 2.028, 7.289, 16.622], ["Al", 4.053, 14.003, 16.705], ["Ni", 4.053, 3.094, 16.913], ["Ni", 2.027, 9.72, 17.082], ["Ni", 4.054, 16.436, 17.116], ["Al", 4.054, 18.884, 17.424], ["Al", 4.053, 5.488, 17.426], ["Al", 2.029, 12.124, 17.583], ["Ni", 2.028, 1.25, 17.889], ["Ni", 4.053, 7.886, 17.91], ["Ni", 2.029, 14.591, 17.966], ["Al", 2.029, 3.672, 18.296], ["Al", 2.03, 17.044, 18.336], ["Al", 4.053, 10.315, 18.392], ["Ni", 2.029, 19.465, 18.719], ["Ni", 2.029, 6.086, 18.771], ["Ni", 4.054, 12.752, 18.842], ["Al", 4.054, 1.863, 19.154], ["Al", 2.029, 8.509, 19.232], ["Al", 4.055, 15.199, 19.253], ["Ni", 4.054, 4.284, 19.59], ["Ni", 4.056, 17.65, 19.614], ["Ni", 2.029, 10.924, 19.702], ["Al", 2.03, 0.033, 20.036], ["Al", 4.055, 6.701, 20.078], ["Al", 2.03, 13.373, 20.128], ["Ni", 2.03, 2.464, 20.465], ["Ni", 2.031, 15.813, 20.504], ["Ni", 4.054, 9.124, 20.558], ["Al", 2.031, 18.258, 20.915], ["Al", 2.03, 4.883, 20.925], ["Al", 4.055, 11.552, 20.994], ["Ni", 4.056, 0.645, 21.336], ["Ni", 2.031, 7.308, 21.386], ["Ni", 4.056, 13.989, 21.421], ["Al", 4.056, 3.074, 21.772], ["Al", 4.057, 16.434, 21.801], ["Al", 2.03, 9.734, 21.853], ["Ni", 4.057, 18.868, 22.204], ["Ni", 4.056, 5.5, 22.242], ["Ni", 2.03, 12.172, 22.292], ["Al", 2.032, 1.255, 22.636], ["Al", 2.032, 14.614, 22.691], ["Al", 4.056, 7.919, 22.704], ["Ni", 2.031, 3.68, 23.082], ["Ni", 2.033, 17.049, 23.09], ["Ni", 4.056, 10.354, 23.158], ["Al", 2.033, 19.483, 23.506], ["Al", 2.032, 6.103, 23.548], ["Al", 4.056, 12.787, 23.576], ["Ni", 4.058, 1.866, 23.945], ["Ni", 4.057, 15.228, 23.984], ["Ni", 2.031, 8.528, 24.006], ["Al", 4.058, 17.663, 24.381], ["Al", 4.057, 4.29, 24.394], ["Al", 2.032, 10.958, 24.448], ["Ni", 2.033, 0.05, 24.806], ["Ni", 4.057, 6.711, 24.863], ["Ni", 2.032, 13.397, 24.863], ["Al", 2.033, 2.475, 25.247], ["Al", 2.033, 15.837, 25.265], ["Al", 4.057, 9.136, 25.309], ["Ni", 2.034, 18.275, 25.679], ["Ni", 2.033, 4.898, 25.707], ["Ni", 4.057, 11.566, 25.735]], "upper_crystal": {"fills_the_heights_above_A": 25.923, "vectors_A": [[-4.05, 0.0, 0.0], [2.025, -6.682, 0.0], [2.025, -1.8204, 0.8653]], "atoms_A": [["Ni", 2.033, 4.898, 25.707], ["Al", 0.008, 4.287, 24.409]]}}, "notes_on_the_results": {"doubts": ["Fewer than two of the independent searches ended on a form that r²SCAN puts within 0.03 J/m² of this one, so a lower one may well exist."]}, "run_times": ["r²SCAN relaxation of the bulk, in our DFT code (2 atoms): 6 s on 16 vCPUs (AMD EPYC).", "r²SCAN relaxation of the two strained crystals, in our DFT code (2 atoms): 17 s on one H100.", "search for the boundary's low forms, on the learned potentials NEP89, PET-MAD-XS and PET-MAD, 5 runs: 9,913 to 10,018 s each on 32 vCPUs (AMD EPYC, Intel Xeon).", "anneals by molecular dynamics, and relaxations with a learned potential, and not DFT, 3 runs (330 to 350 atoms): 598 to 788 s each on one shared H100.", "r²SCAN relaxation of a form of the boundary, in our DFT code, 15 runs (326 to 350 atoms): 16 to 25 s each on one H100.", "r²SCAN single points of the grains' perfect crystals, in our DFT code (2 atoms): 56 s on 16 vCPUs (Intel Xeon).", "r²SCAN relaxation of a form of the boundary, in our DFT code, 3 runs (330 to 336 atoms): 516 to 813 s each on 16 vCPUs (AMD EPYC 9755, Intel Xeon Platinum 8488C).", "r²SCAN single point of the bicrystal, in our DFT code, 2 runs (330 to 350 atoms): 90 to 134 s each on one H100.", "r²SCAN single points of the grains' perfect crystals, in our DFT code (2 atoms): 13 s on one H100.", "PBEsol relaxation of the bulk, in our DFT code (2 atoms): 6 s on 16 vCPUs (AMD EPYC).", "PBEsol single point of the bicrystal, in our DFT code (350 atoms): 60 s on one H100.", "PBEsol single points of the grains' perfect crystals, in our DFT code (2 atoms): 12 s on one H100.", "RPBE relaxation of the bulk, in our DFT code (2 atoms): 6 s on 16 vCPUs (AMD EPYC).", "RPBE single point of the bicrystal, in our DFT code (350 atoms): 64 s on one H100.", "RPBE single points of the grains' perfect crystals, in our DFT code (2 atoms): 13 s on one H100.", "r²SCAN transmission in our DFT code, 2 runs (375 to 385 atoms): 221 to 228 s each on one H100.", "PBEsol transmission in our DFT code (385 atoms): 187 s on one H100.", "LAK transmission in our DFT code (385 atoms): 282 s on one H100."]}